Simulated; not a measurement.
{"formula": "LaPdBi", "space_group": "F-43m", "property": "point defect", "of": {"defect": "Bi vacancy"}, "method": {"name": "HSE06 supercell at one k-point, with the atoms held where r²SCAN+rVV10 left them after a search in PBEsol, and corrected for its size", "program": "VASP 6.6.1, with our DFT code for the band gap and the permittivities, and pydefect 0.10.1 for the correction"}, "notes": ["Charges from +3 to −1 were calculated, in a supercell of 48 atoms whose images lie 11.9 Å apart. There, at one mean-value k-point, away from Γ, VASP relaxed nine defect structures with PBEsol, and then, with r²SCAN+rVV10, the best at each charge that the defect held. A relaxation stops, often at its first step in the second functional, once it is predicted to gain under 4 meV more in the first or 8 meV in the second, and that gain is counted. One that runs out of steps may have up to 50 meV left. The size correction (after Kumagai and Oba) uses a static permittivity of 21.", "A shallow level's depth isn't the hybrid's own, since the model takes its mass and permittivity from the study in r²SCAN.", "The remaining notes are on the crystal's structure and ground state.", "The ground state's two gaps alone don't show whether spin–orbit coupling has inverted the bands.", "Without spin–orbit coupling, the gap in r²SCAN+rVV10 of a compound of Pb, Bi or Po can be far wider than the real one, as it is in PbTe and Bi₂Te₃.", "With spin–orbit coupling a gap in r²SCAN+rVV10 is usually too narrow, unless the bands are inverted, so it needn't be nearer the real one than the gap without."], "caution": "Some of these results are doubtful; see the notes after them.", "values": {"host_band_gap_eV": 0.48, "stable_charges": [1, 0], "transition_levels": [{"charges": "+1/0", "above_valence_band_eV": 0.46, "below_conduction_band_eV": 0.01, "kind": "shallow donor"}]}, "structure": {"cell": {"a": 6.888}, "sites": [["La", "4a", 0, 0, 0], ["Pd", "4c", 0.25, 0.25, 0.25], ["Bi", "4b", 0.5, 0.5, 0.5]], "relaxed_in": "r²SCAN+rVV10", "starting_structure": "a calculated one from the Materials Project"}, "ground_state": {"method": "r²SCAN+rVV10", "program": "our DFT code", "energy_above_hull_meV_per_atom": 0, "magnetic_order": "none"}, "notes_on_the_results": {"notes": ["VASP then ran HSE06 on two of the defect's structures and on the perfect cell, with the atoms held. Those are the states that were stable in r²SCAN or might become so, and the hybrid hasn't tested any other charge. The valence-band top is the perfect cell's highest level, moved by r²SCAN's step from its k-point to the true top, and the gap of 0.5 eV is HSE06's by our DFT code. These values leave out spin–orbit coupling, which narrows the ground state's gap by 0.19 eV.", "As the Fermi level rises through the gap, the defect's charge goes from +1 to 0. (+1/0) is shallow: no deeper state of its electron was found, and a hydrogen-like model with a calculated band mass of 0.43 free-electron masses binds it by roughly 0.013 eV. No negative state was found to be stable in the gap.", "Counting from the valence-band top, the study from r²SCAN+rVV10's energies, in the same gap, has (+2/+1) not settled; (+1/0) not settled. Not all of that study's levels are settled.", "At a charge of +1, its 4 nearest Pd (at first 2.98 Å away) move about 0.25 Å outwards, and its 6 nearest La (at first 3.44 Å away) move about 0.05 Å inwards.", "Much of the conduction-band bottom lies on La, whose 4f levels r²SCAN+rVV10 misplaces, so the defect's levels are less sure than usual. This method can miss carriers that trap themselves on low-spin Co in its oxides, so it may miss one on Pd here, and a shallow level may in truth be deep."], "on_the_method": {"known_error": "This sort of defect wasn't checked systematically, but donors' levels deeper than 0.1 eV were 0.3 eV from measured ones on average, and anion vacancies' 0.5 eV."}}, "run_times": {"this_property": ["Our DFT code, r²SCAN single point, 2 runs (3 atoms): 5 s (5×5×5 k-mesh) and 5 s (8×8×8 k-mesh) on 4 vCPUs (AMD EPYC).", "Our DFT code, r²SCAN single point with band energies, 2 runs (3 atoms, 7×7×7 k-mesh): 4 s (bands at 8 k-points) and 7 s (bands at 69 k-points) on 4 vCPUs (AMD EPYC).", "Our DFT code, HSE06 single point with band energies (3 atoms, 6×6×6 k-mesh, bands at 1 k-point): 10 s on 16 vCPUs (AMD EPYC).", "Our DFT code, r²SCAN single point with band energies (3 atoms, 6×6×6 k-mesh, bands at 4 k-points): 3 s on 4 vCPUs (Intel Xeon).", "Our DFT code, r²SCAN DFPT Γ-point phonons, permittivity and Born charges with their ground state (3 atoms, 8×8×8 k-mesh, 12×12×12 k-mesh for the density and further k-points of its own for the field's response): 52 s on 4 vCPUs (Intel Xeon).", "pydefect, finite-size charge corrections, 13 runs: 2 to 3 s each on 4 vCPUs, summing to 27 s.", "Its runs, timed or not, include those on the perfect crystal, and the semilocal search for the defect's structures."]}}